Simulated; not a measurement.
{"formula": "BaGe2", "space_group": "Pnma", "property": "point defect", "of": {"defect": "N on Ge's site", "site": ["Ge", "4c", 0.1955, 0.25, 0.4608]}, "method": {"name": "r²SCAN supercell at one k-point, searched from several starting structures in PBEsol, corrected for its size, and set against HSE06's band edges", "program": "VASP 6.6.1, with our DFT code for the band edges and the permittivity, and pydefect 0.10.1 for the correction", "known_error": "Twenty donors' levels were 0.15 eV from measured ones on average, but the seven deeper than 0.1 eV were 0.4 off and the worst 1.4; formation energies were 0.5 eV off for Schottky and Frenkel pairs, nearly all in halides, and a like calculation of neutral oxygen vacancies was 0.8 eV off."}, "notes": ["N₂ is taken as no richer than at 1000 K and 1 bar, and all else is at 0 K.", "Only the nearest neighbours are listed, so longer bonds may be left out."], "structure": {"cell": {"a": 9.181, "b": 6.844, "c": 11.704}, "sites": [["Ba", "4c", 0.0137, 0.25, 0.1918], ["Ba", "4c", 0.3457, 0.25, 0.9057], ["Ge", "4c", 0.1955, 0.25, 0.4608], ["Ge", "4c", 0.422, 0.25, 0.5908], ["Ge", "8d", 0.1933, 0.0647, 0.6482]], "relaxed_in": "r²SCAN", "starting_structure": "a calculated one from the Materials Project"}, "values": {"host_band_gap_eV": 0.99, "stable_charges": [1, -1], "transition_levels": [{"charges": "+1/-1", "above_valence_band_eV": 0.76, "below_conduction_band_eV": 0.23}], "formation_energy_with_fermi_level_at_valence_band_top_eV": {"+1": 1.2, "-1": 2.73}, "formation_energy_with_fermi_level_in_mid_gap_eV": 1.7, "growth_for_these_energies": {"favours_the_defect": "most", "chemical_potentials_from_elements_at_0_K_eV": {"N": -1.03, "Ge": -0.44}, "in_equilibrium_with": ["N₂ gas at 1000 K and 1 bar", "solid Ba₃Ge₄ from the Materials Project"]}}, "ground_state": {"method": "r²SCAN", "program": "our DFT code", "energy_above_hull_meV_per_atom": 0, "magnetic_order": "none"}, "notes_on_the_results": {"notes": ["Charges from +1 to −1 were calculated, in a supercell of 48 atoms whose images lie 11.5 Å apart. There, at one mean-value k-point, away from Γ, VASP relaxed 14 defect structures with PBEsol, and then, with r²SCAN, the best at each charge that the defect held. A relaxation stops, often at its first step in the second functional, once it is predicted to gain under 4 meV more in the first or 8 meV in the second, and that gain is counted. One that runs out of steps may have up to 50 meV left. The size correction (after Kumagai and Oba) uses a static permittivity of 18.2 to 19.6 by axis. Of three sites it is on the one that is lowest at a charge of +1, by 0.03 and 0.28 eV in PBEsol. Its other charges were started only there, and on another site its levels may differ.", "Aligned by the mean electrostatic potential, HSE06's valence-band top lies 0.11 eV below r²SCAN's, and its conduction-band bottom 0.08 eV above r²SCAN's, whose gap is 0.80 eV with the supercell's settings. Unless it is said below, a deep level stays put while those edges move, so its depth changes by that edge's shift.", "The level (+1/−1) takes more than one electron at once (negative U), and there the charge 0 lies 0.21 eV higher by a hydrogen-like estimate.", "At a charge of +1, it has 3 Ge at 2.01 to 2.07 Å, where Ge had 3 Ge at 2.53 to 2.58 Å, and lies 1.9 Å off the site, and one Ge atom has moved 2.4 Å towards the defect's site. At a charge of −1, it has 1 Ge at 1.89 Å, where Ge had 3 Ge at 2.53 to 2.58 Å (of which 2 Ge are now 3.57 to 3.76 Å away), and lies 1.0 Å off the site, and one Ge atom has moved 1.0 Å towards the defect's site.", "The remaining notes are on the crystal's structure and ground state.", "At its size, the gap in r²SCAN is typically 20 to 40% too narrow, by our tests, and can be under half the real one."]}, "run_times": {"this_property": ["Our DFT code, r²SCAN single point (24 atoms, 18 k-points): 90 s on 4 vCPUs (AMD EPYC 7R43).", "Our DFT code, HSE06 single point with band energies (24 atoms, 18 k-points, bands at 3 k-points): 4.5 min on 32 vCPUs (AMD EPYC).", "Our DFT code, r²SCAN single point with band energies (24 atoms, 32 k-points, bands at 4 k-points): 45 s on 4 vCPUs (Intel Xeon 6975P-C).", "Our DFT code, r²SCAN DFPT Γ-point phonons, permittivity and Born charges with their ground state (24 atoms, 36 k-points, further k-points of its own for the field's response): 10 min on 16 vCPUs (AMD EPYC).", "pydefect, finite-size charge corrections, 12 runs: 2 to 3 s each on 4 vCPUs (AMD EPYC), summing to 26 s.", "Its runs, timed or not, include those on the perfect crystal, and any on an element, but not those behind its hull of competing phases."]}}